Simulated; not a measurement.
{"step": "CH3NH2* → CH2NH2* + H*", "face": "W(110)", "about": "Part of a network of reactions for the thermal atomic layer deposition of W on itself. The slab was cut from the crystal at rev-vdW-DF2's lattice (a = 3.172 Å), and is 6.7 Å thick, with its lowest 50% of atoms held. In rev-vdW-DF2's tests of this slab with Cl, CO and an adatom, a finer k-mesh than the energies' moved an energy of adsorption by up to 0.04 eV (2.1%), a wider cell (where the site was the same) by 0.010 eV (0.5%), and more held layers by 0.02 eV (0.8%), where the percentages are of those energies' mean size.", "method": "Plane-wave PAW DFT in our DFT code. rev-vdW-DF2 made the structures and vibrations, from starts that learned potentials proposed, and r²SCAN+rVV10, optB88-vdW and RPBE are single points on those structures. optB88-vdW is close kin to rev-vdW-DF2, so their agreement shows little, and RPBE has no dispersion, so it binds large fragments too weakly. A star marks what is adsorbed. Each fragment is alone in its cell on a clean face, where a film that grows is crowded and rough. Energies are electronic, with no zero-point energy unless they say so. The slab is W64, with its lowest 32 atoms held, in a cell of 1.14 nm² by 25 Å, with a dipole correction. Its k-mesh is 3×3 for structures and 3×3 for energies, which are extrapolated from a Gaussian smearing of 0.2 eV. Each energy had a search for lower electronic states. rev-vdW-DF2's also tested for a magnet, and the other methods have spin only where it found one. Wavenumbers are with the slab held still, so by the reduced mass the stretch of a bond to one of its atoms is too low, by up to about half where that atom is much the lighter. Reactants and products are each at their lowest found, and apart, from runs that aren't among those timed here. Free molecules and solids were relaxed in rev-vdW-DF2 too, in cells and meshes of their own, and each method has one cutoff for them and the slab. Atoms count as bonded within 1.22 times the sum of their covalent radii plus 0.1 Å, and hollows of different stacking aren't told apart.", "search": "The learned potential PET-MAD began 18 scans and 40 guesses with the bonds half made, and refined the lowest, which it also tried at 24 other places. Another learned potential climbed from 32 copies of the lowest tops. DFT tried 2 of the lowest paths, and a lower one may exist. Moves between sites and conformers are taken to be faster than the step. One calculator jumped between all these structures, which is the likely cause of any warning on its trajectory's energy.", "known_errors": ["Against 15 barriers of small molecules on Ru, Rh, Ir and NiAl, derived from measurements (three are those of functionals that match molecular beams, one of them RPBE), the mean absolute error was 0.41 eV (46% of the mean size) in rev-vdW-DF2, 0.50 (55%) in r²SCAN+rVV10, 0.35 (39%) in optB88-vdW and 0.16 (18%) in RPBE. On average rev-vdW-DF2 put the 7 from the gas 0.56 eV (77%) too low, the 5 splittings on the surface 0.29 eV (31%) too low and the 3 recombinations 0.28 eV (22%) too high. In rev-vdW-DF2, 29 differences between them of over 0.2 eV (0.87 on average) were 58% off, and 86% had the right sign. So rev-vdW-DF2 missed our pass mark (0.2 eV and 25%, with differences under 50% off and 85% right in sign). RPBE met it. Trends between faces are barely tested. No measured case had a halogen, a precursor or a large ligand, or was on Mo or a silicide.", "A random 162 steps were searched again on PET-MAD alone, about three times as hard and from another seed. In rev-vdW-DF2 its top was over 0.1 eV lower (about 14% of a typical barrier) in 24, and that much higher in 11. Only 10 of the lower ones were converged saddles that lead to the products, and those were at most 0.5 eV lower.", "As a test of the program alone, VASP made r²SCAN+rVV10 single points on the same structures for 1099 steps of smaller fragments without spin. Its barriers differed from our DFT code's by a mean 0.004 eV (0.6% of their mean size), and by at most 0.03."], "outcome": "The top is a saddle that was converged on DFT's forces, with a negative curvature along its mode. DFT relaxations from its two sides gave the structures before and after it. Those could stop at 0.05 eV/Å, so either may be a shelf and no true minimum.", "top_above_the_reactants_eV": {"rev-vdW-DF2": 0.7, "r²SCAN+rVV10": 0.69, "optB88-vdW": 0.79, "RPBE": 0.89, "range": "0.20 eV, 26% of their mean size (0.10 eV without RPBE)"}, "top_above_the_free_molecule_eV": {"rev-vdW-DF2": -0.69, "r²SCAN+rVV10": -0.84, "optB88-vdW": -0.61, "RPBE": 0.13, "range": "0.97 eV, 171% of their mean size (0.23 eV without RPBE)", "signs": "differ, but only by RPBE's"}, "reaction_energy_eV": {"rev-vdW-DF2": -0.61, "r²SCAN+rVV10": -0.81, "optB88-vdW": -0.49, "RPBE": -0.35, "range": "0.46 eV, 81% of their mean size (0.32 eV without RPBE)", "signs": "agree"}, "rates": {"about": "By transition-state theory, at kT/h over the highest in free energy of the top and the two sides, with no tunnelling, diffusion or count of equivalent paths. Where two fragments meet, a constant is per site, and is to be multiplied by both coverages. The adsorbate's atoms vibrate harmonically on a rigid slab, with imaginary modes and those under 50 cm⁻¹ raised to that, which understates the entropy of what is loosely bound.", "°C": [200, 300, 400], "forward": {"rev-vdW-DF2_zero_point_change_to_the_top_eV": -0.17, "rev-vdW-DF2_prefactor_over_the_top_at_300_°C_per_s": "7.9e+11", "log10_rate_constant_per_s": {"rev-vdW-DF2": [6.2, 7.2, 8.0], "r²SCAN+rVV10": [6.3, 7.3, 8.0], "optB88-vdW": [5.2, 6.4, 7.2], "RPBE": [4.1, 5.5, 6.5], "range": [2.2, 1.8, 1.5], "range_without_RPBE": [1.1, 0.9, 0.8]}}, "backward": {"rev-vdW-DF2_zero_point_change_to_the_top_eV": 0.02, "rev-vdW-DF2_prefactor_over_the_top_at_300_°C_per_s": "1.3e+13", "log10_rate_constant_per_s": {"rev-vdW-DF2": [-1.1, 1.4, 3.2], "r²SCAN+rVV10": [-3.1, -0.3, 1.8], "optB88-vdW": [-0.8, 1.7, 3.4], "RPBE": [-0.4, 2.0, 3.7], "range": [2.7, 2.3, 1.9], "range_without_RPBE": [2.3, 2.0, 1.6]}}, "from_the_gas": {"about": "Of an ideal gas that is trapped at every collision, and then either leaves or takes this step, on 15 sites a nm².", "collisions_per_site_and_s_at_10_Pa": [14000.0, 13000.0, 12000.0], "log10_chance_per_collision": {"rev-vdW-DF2": [0.0, 0.0, 0.0], "r²SCAN+rVV10": [0.0, 0.0, 0.0], "optB88-vdW": [0.0, 0.0, -0.1], "RPBE": [-5.3, -5.1, -4.9], "range": [5.3, 5.1, 4.9], "range_without_RPBE": [0.0, 0.0, 0.1]}}}, "in_rev-vdW-DF2": {"apart": {"CH3NH2*": "N to 1 W", "CH2NH2*": "C to 2 W; N to 1 W", "H*": "H to 3 W"}, "along_the_path": {"before": {"eV_against_the_top_on_the_structures_mesh": -0.7, "parting_C1–H3_Å": 1.1, "bonded": "N to 1 W"}, "top": {"eV_against_the_top_on_the_structures_mesh": 0.0, "parting_C1–H3_Å": 1.47, "bonded": "C to 1 W; H to 1 W; N to 1 W"}, "after": {"eV_against_the_top_on_the_structures_mesh": -0.91, "parting_C1–H3_Å": 2.59, "bonded": "C to 1 W; H to 3 W; N to 1 W"}}, "at_the_top": {"bonds_to_the_slab_Å": {"C1–W(s)": [2.44], "H3–W(s)": [1.84], "N5–W(s)": [2.27]}, "own_bonds_Å": {"C1–H2": 1.1, "C1–H4": 1.1, "C1–N5": 1.48, "N5–H6": 1.03, "N5–H7": 1.03}, "bader_charge_e": -0.27, "bader_charges_e": {"C1": 0.07, "H2": 0.05, "H3": -0.14, "H4": 0.04, "N5": -1.06, "H6": 0.38, "H7": 0.38}, "work_function_eV": {"clean": 5.02, "with_it": 4.19}, "d_band_centre_of_the_bonded_atoms_when_clean_eV": 0.0, "largest_move_of_a_slab_atom_Å": 0.1, "wavenumbers_cm-1": "1052i 128 161 185 339 405 513 680 712 944 980 1015 1136 1255 1387 1542 1676 2952 3012 3329 3404", "structure_Å": "C1 0.00 0.00 2.40; H2 -0.37 1.02 2.53; H3 -0.37 -1.08 1.48; H4 -0.36 -0.62 3.23; N5 1.48 0.01 2.29; H6 1.88 -0.85 2.67; H7 1.89 0.81 2.79; W(s) -0.78 0.05 0.09; W(s) 2.02 0.08 0.09"}}, "notes": ["No barrier was sought between the gas and its adsorbed state."], "run_times": ["a search for a fragment's poses with the learned potential PET-MAD (71 atoms): 98 s on 16 vCPUs (AMD EPYC).", "a search for a step's saddles with the learned potential PET-MAD (71 atoms): 651 s on 16 vCPUs (Intel Xeon).", "rev-vdW-DF2 search for a saddle and its ends in our DFT code, with the learned potential PET-MAD choosing the steps (71 atoms): 1,716 s on 16 vCPUs (Intel Xeon).", "rev-vdW-DF2 relaxation of a slab in our DFT code (64 atoms): 78 s on 16 vCPUs (Intel Xeon).", "rev-vdW-DF2 single point on a slab in our DFT code, with a search for lower electronic states, 3 runs (64 to 71 atoms): 122 to 322 s each on 16 vCPUs (AMD EPYC, Intel Xeon).", "r²SCAN+rVV10 single point on a slab in our DFT code, with a search for lower electronic states, 2 runs (64 to 71 atoms): 151 to 341 s each on 16 vCPUs (AMD EPYC, Intel Xeon).", "optB88-vdW single point on a slab in our DFT code, with a search for lower electronic states, 2 runs (64 to 71 atoms): 45 to 110 s each on 16 vCPUs (AMD EPYC, Intel Xeon).", "RPBE single point on a slab in our DFT code, with a search for lower electronic states, 2 runs (64 to 71 atoms): 29 to 35 s each on 16 vCPUs (AMD EPYC).", "searches for saddles and their ends with a learned potential, and not DFT (71 atoms): 22 s on one shared H100.", "rev-vdW-DF2 force constants of an adsorbate by finite differences in our DFT code, 2 runs (71 atoms): 584 to 690 s each on 16 vCPUs (AMD EPYC, Intel Xeon)."]}